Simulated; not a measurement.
{"formula": "InICl2", "space_group": "P-1", "property": "orbital make-up of the electronic states", "method": {"name": "r²SCAN+rVV10, with Löwdin's projections of the states", "program": "our DFT code", "known_error": "In our tests on 61 crystals, our DFT code and VASP agreed within 0.05 eV on a centre and 1 point on a share nine times in ten, but another choice of orbitals often changes a share by 10 to 60% of itself, and typically moves a centre by 0.1 eV, or by 0.3 for an early metal's d and 0.7 for a metal's p."}, "notes": ["Our DFT code projects the states on free atoms' orbitals, made orthogonal by Löwdin's method, and our own script averages over energy, so counts and shares are approximate.", "A shell's centre is the mean energy of the middle 80% of its filled states, over all its element's atoms, and its marks are the means around their 10% and 90% points. Its count includes its share of the bonds, so a formally empty shell has one too.", "Energies are from the valence-band top, and states are counted down to −17 eV. A shell may have gaps between its marks, so its centre is a mean and needn't be a level. Weight in a distant band can pull a mark far out, and the centre too.", "The shares of the highest filled and the lowest empty state are means over any states that are degenerate with them. Those within 0.3 eV can differ, since a flatter band nearby can outweigh that state.", "The rest of the states lies in shells that aren't named, such as most elements' outer s, or in no orbital, as between the atoms.", "These states are calculated without spin–orbit coupling, which would split I 5p and In 5p.", "The remaining notes are on the crystal's structure and ground state.", "The gap of a halide in r²SCAN+rVV10 is typically 25 to 35% too narrow, by our tests.", "With spin–orbit coupling a gap in r²SCAN+rVV10 is usually too narrow, so it needn't be nearer the real one than the gap without."], "structure": {"cell": {"a": 6.438, "b": 6.844, "c": 7.553, "alpha": 62.76, "beta": 65.23, "gamma": 62.14}, "sites": [["In", "2i", 0.1676, 0.1652, -0.0004], ["I", "2i", 0.2507, 0.5984, 0.7362], ["Cl", "2i", 0.0703, 0.7871, 0.2242], ["Cl", "2i", 0.4427, 0.0539, 0.2199]], "relaxed_in": "r²SCAN+rVV10", "starting_structure": "a calculated one from the Open Quantum Materials Database"}, "values": {"filled_shells": {"In 5s": {"electrons_per_atom": 0.9, "centre_eV": -5.82, "lower_mark_eV": -13.7, "upper_mark_eV": -3.9}, "In 5p": {"electrons_per_atom": 1.5, "centre_eV": null, "lower_mark_eV": null, "upper_mark_eV": -1.7}, "I 5p": {"electrons_per_atom": 5.1, "centre_eV": -0.95, "lower_mark_eV": -3.3, "upper_mark_eV": -0.2}, "Cl 3p": {"electrons_per_atom": 5.4, "centre_eV": -2.17, "lower_mark_eV": -4.2, "upper_mark_eV": -0.9}}, "shares_within_0.3_eV_of_the_valence_band_top_percent": {"I 5p": 84, "Cl 3p": 13, "In 5p": 1, "the rest": 1}, "shares_within_0.3_eV_of_the_conduction_band_bottom_percent": {"In 5s": 49, "I 5p": 23, "Cl 3p": 19, "In 5p": 2, "the rest": 6}, "shares_of_the_highest_filled_state_percent": {"I 5p": 84, "Cl 3p": 13, "In 5p": 1, "the rest": 1}, "shares_of_the_lowest_empty_state_percent": {"In 5s": 50, "I 5p": 24, "Cl 3p": 19, "In 5p": 1, "the rest": 6}}, "ground_state": {"method": "r²SCAN+rVV10", "program": "our DFT code", "energy_above_hull_meV_per_atom": 9, "magnetic_order": "none"}, "notes_on_the_results": {"notes": ["Part of In 5p lies far down, among the s bands, which pull its lower mark down to −14.9 eV, and can pull its centre too, which comes out at −6.44 eV, so neither is given as a value."]}, "run_times": {"this_property": ["Our DFT code, r²SCAN+rVV10 single point with density of states (8 atoms, 100 k-points, 990-point k-mesh for the density of states): 60 s on 16 vCPUs (Intel Xeon)."]}}